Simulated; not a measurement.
{"formula": "LaYbSn", "space_group": "I4/mmm", "property": "electric field gradients and quadrupole couplings", "method": {"name": "r²SCAN", "program": "dft", "known_error": "In our tests on 74 crystals, 83 quadrupole couplings of various elements lay typically 10% from the measured ones, and within 25% four times in five, though small ones can be far off."}, "notes": ["The gradients are for atoms at rest. Vzz is the tensor's principal value of largest size. A coupling is the size of eQVzz/h, for the isotope's tabulated quadrupole moment Q (Stone, IAEA, INDC(NDS)-0833, 2021).", "Spin–orbit coupling is left out, which can move the gradients at and beside Yb and Sn. In our tests it moved some heavy elements' by next to nothing, and Bi's in Bi₂Se₃ by over half.", "The remaining notes are on the crystal's structure and ground state.", "r²SCAN binds trivalent Yb too weakly, by about 0.6 eV for each Yb atom beyond its usual error, and divalent YbCl₂ by 0.4, in our tests against measurement. It also puts Yb's filled 4f levels too high, which narrows the gap of a compound of divalent Yb or closes it."], "caution": "Some of these results are doubtful; see the notes after them.", "structure": {"cell": {"a": 4.749, "c": 17.184}, "sites": [["La", "4e", 0, 0, 0.172], ["Yb", "4c", 0, 0.5, 0], ["Sn", "4e", 0, 0, 0.366]], "relaxed_in": "r²SCAN", "starting_structure": "a guess, made by putting other elements into another crystal's structure, and relaxing or resizing it with learned potentials"}, "values": {"sites": {"La": {"Vzz_1e21_V_per_m2": 4.61, "asymmetry": 0.0, "Vzz_axis": "along c (towards a neighbouring Sn)", "isotope": "139La", "quadrupole_coupling_size_MHz": 23.0, "highest_NQR_line_MHz": 4.92}, "Yb": {"Vzz_1e21_V_per_m2": null}, "Sn": {"Vzz_1e21_V_per_m2": -1.12, "asymmetry": 0.0}}}, "ground_state": {"method": "r²SCAN", "program": "dft", "energy_above_hull_meV_per_atom": 0, "magnetic_order": "none"}, "notes_on_the_results": {"notes": ["In 10²¹ V/m², Vzz comes out as +12.0 (asymmetry 0.81) at Yb. That isn't given as a value, since the f shell may be partly filled, and this calculation can't be relied on for which of its orbitals are filled.", "At Sn, a coarser mesh of k-points may change the gradient by up to a quarter, or by 0.04 × 10²¹ V/m² where it is small.", "Where the asymmetry is near 1, Vzz's sign and axis say little.", "The remaining notes are on the crystal's structure and ground state.", "Spin–orbit coupling takes the ground state's density of states at the Fermi level from 0.38 to 1.26 per eV per atom. So large a change may come from a sharp peak, and is then unreliable."]}, "run_times": {"this_property": ["r²SCAN single point with electric field gradients (6 atoms, 2,304 k-points): 36 s on 16 vCPUs (Intel Xeon).", "r²SCAN single point with electric field gradients (6 atoms, 1,125 k-points): 90 s on 4 vCPUs (Intel Xeon).", "Together these used 16 vCPU-minutes."]}}